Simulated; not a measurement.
{"formula": "Sc3O2Se2", "space_group": "C2/m", "property": "Bader charges", "method": {"name": "r²SCAN, with Bader's analysis of the density", "program": "our DFT code", "known_error": "In our tests on over 100 crystals, our DFT code's and VASP's mean charges of an element differed by 0.01 e in the median, and by about 0.3 e at most, in perchlorates, where our DFT code's match a calculation with all the electrons."}, "notes": ["Sites are numbered by element in the order of the structure's list, and are given only where an element's atoms differ by 0.05 e or more.", "A Bader charge is not an oxidation state: in a salt it's usually smaller, and in an alloy it also counts how the atoms share the space.", "Our own script averages the atoms' charges, and gives any maximum of the density on a bond between two like atoms of a non-metal or metalloid to those atoms.", "Electrons between the atoms, as in an electride, count as an atom's unless the density has a maximum there."], "structure": {"cell": {"a": 12.244, "b": 3.585, "c": 6.037, "beta": 115.36}, "sites": [["Sc", "2a", 0, 0, 0], ["Sc", "4i", 0.2424, 0, 0.709], ["O", "4i", 0.1716, 0, 0.3258], ["Se", "4i", 0.4027, 0, 0.1961]], "relaxed_in": "r²SCAN", "starting_structure": "a calculated one from the Alexandria database"}, "values": {"mean_charges_e": {"Sc": 1.85, "O": -1.41, "Se": -1.36}, "charges_of_unlike_sites_e": {"Sc1": 1.76, "Sc2": 1.9}, "mean_basin_volumes_Å3": {"Sc": 10.1, "O": 14.4, "Se": 30.4}}, "ground_state": {"method": "r²SCAN", "program": "our DFT code", "energy_above_hull_meV_per_atom": 78, "magnetic_order": "none"}, "run_times": {"this_property": ["Our DFT code, r²SCAN single point with Bader charges (7 atoms, 768 k-points): 11 s on 16 vCPUs (AMD EPYC)."]}}